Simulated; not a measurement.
{"material": "amorphous Bi₅₈W₁₈Nb₁₂Ta₁₂ oxide", "family": "optical oxide films and glasses", "design": {"base": "Bi", "second": "Ta", "second_percent": 12, "third": "Nb", "third_percent": 12, "fourth": "W", "fourth_percent": 18}, "nominal_atomic_percent": {"Bi": 19.27, "Nb": 3.99, "O": 66.78, "Ta": 3.99, "W": 5.98}, "method": "One cell of this glass, which learned potentials quenched from the melt and DFT then relaxed. One cell's values scatter about the glass's. Springs kept the hot anions from pairing. So fast a quench leaves more disorder than a real glass has, and the composition may really crystallise or unmix. VASP then calculated the cells in r²SCAN+rVV10 at one k-point, without spin. A learned potential proposes how the ions follow a strain or a field, and directions in which it slides are pinned. That can leave one cell's modulus a fifth too high. The moduli are Voigt's averages, an upper bound. Neighbours are counted within 1.32 times the cation's usual distance to its three nearest anions, and their means are over the cations. The mean bond length averages each kind of bond's median. The formation energy is from the elements' crystals and molecules, with no correction. The electrons' responses are plain r²SCAN's. The spectrum is of independent electrons on a finer mesh, with the empty bands raised by HSE06's shift. Tauc's line is fitted where α is 30,000 to 200,000 per cm, and no gap is given where it ends well below the cells' lowest transitions. The index is at 633 nm, from ε∞ in a finite field, with that spectrum's dispersion.", "check_against_measurements": {"summary": "Against measurements on dense films and bulk glasses of oxides and oxynitrides, this method's mean error, and its root-mean-square error in a change, were: density 1% low and 5% (45 cases); Young's modulus 18% low and 21% (29 cases); index 1% high and 3% (34 cases); dielectric constant κ 3% low and 37% (76 cases); Tauc gap 13% low and 23% (31 cases, and 1 with no value). Over amorphous materials of all sorts, they were 1% high and 2% for 50 bond lengths, and 1% high and 13% for 53 coordination numbers. No formation energy or thermal conductivity was compared.", "properties": {"density": {"bar": "met", "least_change_taken_as_resolved": "12%"}, "Young's modulus": {"bar": "missed, with an error in a change of 21% (23% among films), against a bar of 11% and 64% for predicting no change", "least_change_taken_as_resolved": "26%"}, "refractive index": {"bar": "missed, with an error in a change of 4.1% among films, against a bar of 3.5% and 19% for predicting no change", "least_change_taken_as_resolved": "7%"}, "dielectric constant κ": {"bar": "missed, with an error in a change of 37% (45% among films), against a bar of 15% and 90% for predicting no change", "least_change_taken_as_resolved": "57%"}, "Tauc gap": {"bar": "missed, with an error in a change of 23%, against a bar of 9% and 39% for predicting no change", "least_change_taken_as_resolved": "26%"}, "mean bond length": {"bar": "missed, with an error in a change of 2.7% among films, against a bar of 2% and 22% for predicting no change", "least_change_taken_as_resolved": "4%"}, "mean coordination number": {"bar": "missed, with an error in a change of 13% (15% among films), against a bar of 10% and 69% for predicting no change", "least_change_taken_as_resolved": "17%"}}}, "atoms_in_the_cell": {"Bi": 20, "Nb": 4, "O": 68, "Ta": 4, "W": 6}, "density_g_per_cm3": 7.292, "youngs_modulus_gpa": 56.43, "mean_coordination": 5.471, "mean_bond_length_angstrom": 2.13, "formation_energy_ev_per_atom": -2.015, "bulk_modulus_gpa": 42.114, "shear_modulus_gpa": 22.1, "hse06_gap_between_levels_at_gamma_ev": 3.546, "failures": ["It gave no response to a field. Its Born charges missed their sum rule by over 0.1 e an atom, as a stalled run's can, and it is left out."], "structure_from_the_learned_potential": {"cubic_cell_side_angstrom": 12.039, "positions_angstrom": {"Bi": [[0.443, 7.746, 6.776], [6.092, 7.211, 2.963], [1.742, 10.882, 5.934], [4.863, 1.494, 5.82], [3.261, 6.634, 0.494], [7.812, 3.877, 4.632], [10.715, 4.108, 8.016], [3.846, 10.383, 2.572], [11.711, 5.602, 0.899], [6.86, 11.257, 7.828], [2.712, 2.504, 0.016], [8.858, 8.957, 4.884], [9.131, 11.467, 0.383], [3.865, 11.888, 9.463], [2.057, 7.343, 3.575], [2.169, 1.365, 3.322], [6.492, 9.152, 10.849], [11.798, 11.075, 8.973], [7.757, 3.303, 0.696], [10.339, 1.92, 2.855]], "Nb": [[11.147, 5.274, 4.437], [2.139, 4.412, 5.847], [5.653, 0.754, 1.311], [10.373, 0.648, 6.224]], "O": [[3.683, 8.159, 1.869], [2.972, 2.927, 9.604], [1.977, 0.692, 11.028], [6.54, 5.189, 3.523], [1.459, 7.583, 11.518], [10.153, 12.027, 7.952], [3.789, 8.257, 10.575], [4.491, 1.365, 11.981], [9.99, 6.546, 9.397], [6.617, 3.547, 10.032], [1.626, 6.006, 1.78], [7.385, 1.179, 0.528], [9.757, 8.328, 7.36], [4.021, 0.612, 2.612], [2.877, 2.812, 6.772], [1.741, 8.809, 5.404], [10.792, 7.538, 1.574], [7.792, 10.72, 11.047], [5.587, 10.507, 9.455], [6.814, 0.564, 5.806], [1.983, 0.711, 8.061], [10.742, 2.428, 6.726], [2.643, 10.752, 0.934], [9.181, 1.529, 4.804], [4.572, 5.719, 2.158], [4.87, 11.991, 7.49], [11.708, 10.986, 1.426], [2.622, 10.225, 9.142], [6.527, 0.698, 3.102], [5.539, 10.977, 1.069], [1.003, 8.799, 2.511], [0.214, 3.485, 11.694], [5.655, 2.834, 7.368], [0.195, 2.267, 9.376], [10.98, 5.37, 6.349], [11.997, 0.17, 5.506], [10.5, 9.492, 9.734], [2.091, 11.254, 3.779], [5.664, 2.972, 4.408], [8.547, 3.08, 2.724], [7.345, 10.205, 4.011], [9.151, 11.169, 5.578], [9.134, 5.778, 0.917], [9.317, 5.394, 4.278], [11.967, 6.9, 4.236], [11.385, 0.427, 11.211], [0.688, 3.99, 4.785], [9.16, 0.111, 2.66], [0.979, 4.024, 7.647], [10.055, 2.212, 0.652], [7.593, 8.53, 9.041], [8.356, 3.722, 7.705], [8.736, 7.988, 11.371], [11.302, 4.461, 2.622], [9.73, 2.828, 10.166], [1.34, 1.207, 1.396], [3.516, 4.502, 4.569], [10.668, 9.525, 3.978], [8.344, 7.73, 2.998], [2.057, 6.181, 6.274], [9.423, 9.504, 1.345], [7.376, 1.058, 8.81], [5.842, 3.087, 1.656], [1.513, 7.772, 8.761], [3.252, 3.137, 2.258], [0.938, 10.06, 11.007], [0.202, 9.943, 7.216], [6.844, 7.353, 1.012]], "Ta": [[4.763, 4.008, 3.012], [11.274, 9.317, 2.254], [1.146, 11.522, 0.209], [7.862, 12.025, 4.191]], "W": [[2.112, 8.672, 10.178], [1.777, 2.478, 8.414], [11.079, 2.246, 11.124], [7.047, 2.817, 8.518], [9.41, 8.171, 9.082], [8.767, 7.512, 1.069]]}}, "structure_relaxed_by_dft": {"cubic_cell_side_angstrom": 11.935, "positions_angstrom": {"Bi": [[0.398, 7.663, 6.652], [6.026, 7.133, 3.011], [1.748, 10.8, 5.915], [4.925, 1.377, 5.908], [3.318, 6.568, 0.464], [7.752, 3.706, 4.652], [10.587, 4.209, 7.972], [3.885, 10.315, 2.551], [11.684, 5.578, 0.789], [7.056, 11.22, 8.358], [2.643, 2.49, 0.05], [8.8, 8.879, 4.933], [9.057, 11.438, 0.325], [3.767, 11.796, 9.493], [2.063, 7.289, 3.523], [2.195, 1.373, 3.345], [6.402, 9.107, 10.906], [11.686, 10.959, 8.925], [7.792, 3.321, 0.644], [10.335, 1.913, 2.773]], "Nb": [[11.061, 5.214, 4.347], [2.087, 4.339, 5.772], [5.644, 0.756, 1.213], [10.313, 0.678, 6.177]], "O": [[3.728, 8.11, 1.856], [2.968, 2.785, 9.481], [1.773, 0.691, 10.926], [6.471, 5.084, 3.541], [1.418, 7.379, 11.389], [10.022, 0.001, 7.904], [3.75, 8.188, 10.508], [4.408, 1.285, 11.782], [9.837, 6.415, 9.301], [6.497, 3.881, 9.963], [1.66, 5.903, 1.743], [7.343, 1.163, 0.378], [9.604, 8.276, 7.322], [4.027, 0.615, 2.524], [2.812, 2.689, 6.67], [1.776, 8.734, 5.324], [10.689, 7.44, 1.519], [7.749, 10.746, 10.57], [5.393, 10.354, 9.507], [6.891, 0.616, 5.747], [1.823, 0.639, 7.968], [10.616, 2.455, 6.705], [2.692, 10.673, 0.862], [9.161, 1.522, 4.736], [4.542, 5.662, 2.157], [5.049, 0.153, 7.726], [11.53, 10.946, 1.433], [2.482, 10.106, 9.05], [6.514, 0.647, 2.993], [5.615, 10.85, 0.942], [1.002, 8.73, 2.376], [0.219, 3.364, 11.671], [5.644, 2.953, 7.306], [0.102, 2.25, 9.267], [10.965, 5.431, 6.288], [0.025, 0.254, 5.447], [10.367, 9.361, 9.7], [2.124, 11.142, 3.731], [5.599, 2.852, 4.358], [8.49, 3.033, 2.687], [7.267, 10.083, 3.982], [9.157, 11.037, 5.488], [9.032, 5.664, 0.86], [9.235, 5.272, 4.295], [11.868, 6.854, 4.136], [11.086, 0.351, 11.04], [0.626, 3.867, 4.738], [9.132, 0.098, 2.599], [1.008, 4.03, 7.618], [9.924, 2.116, 0.608], [7.432, 8.42, 9.001], [8.296, 3.926, 7.641], [8.618, 7.926, 11.262], [11.218, 4.424, 2.538], [9.604, 2.993, 10.145], [1.309, 1.181, 1.422], [3.461, 4.38, 4.501], [10.633, 9.364, 3.977], [8.297, 7.594, 2.979], [2.03, 6.12, 6.141], [9.291, 9.403, 1.333], [7.416, 1.362, 8.973], [5.798, 3.023, 1.574], [1.447, 7.64, 8.663], [3.212, 3.098, 2.193], [0.879, 9.881, 10.986], [0.148, 9.882, 7.097], [6.741, 7.292, 1.025]], "Ta": [[4.768, 3.924, 2.984], [11.142, 9.222, 2.223], [1.113, 11.38, 0.26], [7.824, 11.898, 4.138]], "W": [[2.05, 8.547, 10.083], [1.751, 2.424, 8.278], [10.981, 2.218, 10.923], [6.987, 3.046, 8.513], [9.25, 8.064, 9.053], [8.67, 7.403, 1.077]]}}, "run_times": ["melt and quench on the learned potential PET-MAD-S 1.6 (with VASP's single points, to correct its pressure), 6 runs (97 to 102 atoms): 7,052 to 8,454 s each on 4 vCPUs (AMD EPYC).", "r²SCAN+rVV10 relaxation in VASP, 6 runs (97 to 102 atoms): 457 to 2,827 s each on 16 vCPUs (AMD EPYC, Intel Xeon).", "r²SCAN response to a field in VASP, 2 runs (102 atoms): 2,267 to 8,004 s each on 16 vCPUs (AMD EPYC).", "r²SCAN response to a field in VASP (again, by damped steps, as the Born charges had missed their sum rule) (102 atoms): 5,253 s on 16 vCPUs (AMD EPYC).", "r²SCAN+rVV10 force constants in VASP (102 atoms): 822 s on 16 vCPUs (AMD EPYC).", "r²SCAN+rVV10 elastic constants in VASP, 4 runs (97 to 102 atoms): 723 to 1,968 s each on 16 vCPUs (AMD EPYC, Intel Xeon).", "HSE06 levels in VASP, 4 runs (97 to 102 atoms): 267 to 430 s each on 16 vCPUs (AMD EPYC, Intel Xeon).", "r²SCAN optical spectrum in VASP, 4 runs (97 to 102 atoms): 733 to 1,125 s each on 16 vCPUs (AMD EPYC).", "r²SCAN response to a field in VASP, with no result, 2 runs: 6,127 to 8,034 s each on 16 vCPUs (AMD EPYC).", "r²SCAN+rVV10 elastic constants in VASP, with no result: 1,253 s on 16 vCPUs (AMD EPYC).", "r²SCAN response to a field in VASP (again, by damped steps, as the Born charges had missed their sum rule), with no result: 4,480 s on 16 vCPUs (AMD EPYC)."]}